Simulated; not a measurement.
{"formula": "SnGeO4", "space_group": "Cmmm", "property": "Seebeck coefficient against doping and temperature", "of": {"carriers": "electrons"}, "method": {"name": "Boltzmann equation at a constant relaxation time, on r²SCAN's bands with spin–orbit coupling", "program": "The DFT code and BoltzTraP2 26.3.1"}, "notes": ["BoltzTraP2 interpolated the bands from 167 k-points that symmetry leaves distinct, and misses further points near the edges by about 1 meV.", "Each mass is that of one parabolic band with as many electrons and the same conductivity or Seebeck coefficient.", "The values without an axis are for grains of all orientations side by side.", "While one sign of carrier conducts, the coefficient depends on how the relaxation time changes with energy, and not on its length. The second set of values has scattering in proportion to the density of states, which in doped crystals missed measurements by more, nearly always falling short, and sometimes had the wrong sign.", "The highest power factor is sought among the dopings of 10¹⁷ to 10²¹ per cm³ that give the coefficient the carriers' own sign, and leave the Fermi level within 0.5 eV of the gap.", "Doping only moves the Fermi level in the static crystal's bands, which is crude at 10²¹ per cm³. Phonon drag and polarons are left out, and whether the crystal can be so doped or so heated isn't calculated.", "The remaining notes are on the crystal's structure and ground state.", "The gap of an oxide of Zn, Cd, In or tetravalent Sn in r²SCAN is often half the real one."], "caution": "Some of these results are doubtful; see the notes after them.", "values": {"net_doping_per_cm3": [1e+18, 1e+19, 1e+20, 1e+21], "seebeck_coefficient_microvolt_per_K": {"300 K": [-304, -129, -34, null], "600 K": [-394, -205, -66, null], "900 K": [-448, -255, -96, null]}, "seebeck_coefficient_with_scattering_by_density_of_states_microvolt_per_K": {"300 K": [-256, -93, -17, null], "600 K": [-344, -159, -37, null], "900 K": [-396, -205, -57, null]}, "seebeck_coefficient_by_axis_microvolt_per_K": {"a": {"300 K": [-305, -129, -34, null], "600 K": [-394, -205, -66, null], "900 K": [-448, -255, -96, null]}, "b": {"300 K": [-304, -128, -33, null], "600 K": [-394, -204, -66, null], "900 K": [-448, -254, -95, null]}, "c": {"300 K": [-304, -129, -34, null], "600 K": [-395, -205, -67, null], "900 K": [-449, -256, -96, null]}}, "conductivity_over_relaxation_time_1e18_per_ohm_m_s": {"300 K": [0.12, 1.2, 10, null], "600 K": [0.12, 1.2, 10, null], "900 K": [0.11, 1.1, 10, null]}, "conductivity_over_relaxation_time_by_axis_1e18_per_ohm_m_s": {"a": {"300 K": [0.12, 1.2, 10, null], "600 K": [0.11, 1.1, 10, null], "900 K": [0.11, 1.1, 10, null]}, "b": {"300 K": [0.11, 1.0, 9.1, null], "600 K": [0.1, 1.0, 8.9, null], "900 K": [0.098, 0.97, 8.8, null]}, "c": {"300 K": [0.14, 1.4, 12, null], "600 K": [0.13, 1.3, 12, null], "900 K": [0.13, 1.3, 12, null]}}, "fermi_level_above_the_conduction_band_bottom_eV": {"300 K": [-0.02, 0.06, 0.32, null], "600 K": [-0.1, 0.03, 0.31, null], "900 K": [-0.21, -0.01, 0.29, null]}, "conductivity_mass_in_electron_masses": {"300 K": [0.23, 0.24, 0.27, null], "600 K": [0.24, 0.24, 0.27, null], "900 K": [0.25, 0.25, 0.28, null]}, "seebeck_mass_in_electron_masses": {"300 K": [0.23, 0.23, 0.24, null], "600 K": [0.23, 0.23, 0.24, null], "900 K": [0.23, 0.24, 0.25, null]}, "highest_power_factor_over_relaxation_time_1e10_W_per_m_K2_s": {"300 K": 2.0, "600 K": 5.5, "900 K": 9.8}, "doping_at_that_power_factor_per_cm3": {"300 K": 9e+18, "600 K": 3e+19, "900 K": 5e+19}, "seebeck_coefficient_at_that_power_factor_microvolt_per_K": {"300 K": -134, "600 K": -134, "900 K": -134}, "gap_of_these_bands_eV": 1.84}, "structure": {"cell": {"a": 6.428, "b": 6.545, "c": 3.043}, "sites": [["Sn", "2a", 0, 0, 0], ["Ge", "2c", 0.5, 0, 0.5], ["O", "4h", 0.2084, 0, 0.5], ["O", "4i", 0, 0.3166, 0]], "relaxed_in": "r²SCAN", "starting_structure": "a calculated one from the Open Quantum Materials Database"}, "ground_state": {"method": "r²SCAN", "program": "dft", "energy_above_hull_meV_per_atom": 51, "magnetic_order": "none"}, "notes_on_the_results": {"notes": ["The bands have a gap of 1.84 eV, against a gap of 1.83 eV without spin–orbit coupling.", "Within 0.3 eV of their bottom, the conduction bands have minima at Γ (one valley).", "A null Seebeck coefficient at one doping is where the Fermi level would lie over 0.5 eV beyond the gap, which wasn't calculated."], "on_the_method": {"known_error": "In our only tests with gaps over 1 eV in r²SCAN, on three oxides and TiCoSb, whose gaps reach 2.2 eV, it fell short of all 14 measured coefficients, typically by a third."}}, "run_times": {"this_property": ["r²SCAN+SOC single point with band energies (6 atoms, 128 k-points, bands at 105 k-points): 6 s on 16 vCPUs (AMD EPYC).", "r²SCAN+SOC single point with band energies, 3 runs (6 atoms, 128 k-points): from 8 s (bands at 4 k-points) to 11 s (bands at 49 k-points) on 4 vCPUs (AMD EPYC), summing to 28 s.", "BoltzTraP2, band interpolation and Boltzmann transport (6 atoms, 4 bands, 167 irreducible k-points): 20 s on 4 vCPUs (AMD EPYC).", "BoltzTraP2, band interpolation and search for valleys (6 atoms, 4 bands, 167 irreducible k-points): 18 s on 4 vCPUs (AMD EPYC).", "Together these used 6.0 vCPU-minutes."]}}